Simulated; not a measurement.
{"formula": "MnO2", "space_group": "R-3m", "property": "magnetic ground state among collinear orders", "method": {"name": "r²SCAN+U+rVV10 (U = 1.7 eV on Mn)", "program": "dft", "known_error": "On oxides and halides with a U in our tests, it told rightly whether a magnet has a net moment or is an antiferromagnet in 158 of 184, missed measured ordered moments by 0.3 μB on average, and gave an order to 10 of 11 that really have none. Its competing phases and elements may have used any of our builds. Put on one zero, their energies agreed within 0.13 meV per atom in nine of ten, but about one magnetic run in fifty ended in another state."}, "notes": ["The moments are spins alone, and a site's is that within a sphere whose radius is about 0.4 of its atom's shortest bond.", "A label such as Mn1 counts that element's sites, in the structure's order.", "In our tests on oxides, the gap in r²SCAN with a U missed measured ones by 0.5 eV on average, and was about as often too wide as too narrow."], "caution": "Some of these results are doubtful; see the notes after them.", "values": {"magnetic_order": "ferromagnetic", "kind_of_order_is_decided_in_this_method": true, "net_moment_μB_per_formula_unit": 3.0, "magnetisation_T": 1.12, "site_moments_μB": {"Mn1": 2.7, "Mn2": 2.7, "O1": -0.05, "O2": -0.05}, "list_of_orders": [{"order": "parallel spins", "energy_meV_per_magnetic_atom": 0}, {"order": "spins opposed in none of the Mn1–Mn1 pairs at 2.86 Å, none of the Mn2–Mn2 pairs at 2.86 Å and half of the Mn1–Mn2 pairs at 4.71 Å", "energy_meV_per_magnetic_atom": 0.8}, {"order": "spins opposed in none of the Mn1–Mn1 pairs at 2.86 Å, none of the Mn2–Mn2 pairs at 2.86 Å and all of the Mn1–Mn2 pairs at 4.71 Å", "energy_meV_per_magnetic_atom": 1.6}]}, "structure": {"cell": {"a": 2.864, "c": 26.455}, "sites": [["Mn", "3a", 0, 0, 0], ["Mn", "3b", 0, 0, 0.5], ["O", "6c", 0, 0, 0.1309], ["O", "6c", 0, 0, 0.2976]], "relaxed_in": "r²SCAN+U+rVV10 (U = 1.7 eV on Mn)", "starting_structure": "a calculated one from the Alexandria database"}, "ground_state": {"method": "r²SCAN+U+rVV10", "program": "dft", "energy_above_hull_meV_per_atom": 72}, "notes_on_the_results": {"notes": ["By their coarse meshes of k-points, the list's energies can be several meV off.", "The crystal lies 72 meV per atom above another structure of this formula, a measured one (COD 1514234) in space group P4_2/mnm.", "This is the lowest state found from 15 collinear starts. The list's distances and energies, per Mn, are from rougher runs with fewer k-points, on the structure relaxed from parallel spins. With the two compared states relaxed and with the full k-points, the best other state of short period (spins opposed in none of the Mn1–Mn1 pairs at 2.86 Å, none of Mn2–Mn2 at 2.86 Å and all of Mn1–Mn2 at 4.71 Å) lies 1.6 meV per Mn higher. An order that turns over less often, as with two layers up and two down, or unevenly, as with one spin in four, lies closer to parallel spins, at +0.8 meV per Mn with the full k-points, but isn't counted as the best other state. The gap depends on the magnetic order: on the k-points of the final runs in r²SCAN+U+rVV10, an order with opposed spins at +1.6 meV per Mn has a gap about 0.3 eV wider than the given order's. The list leaves out further states, from +11.4 up."]}}